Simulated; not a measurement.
{"formula": "CaScGaS4", "space_group": "Imma", "property": "relaxed structure and formation energy", "method": {"name": "r²SCAN", "program": "dft", "known_error": "On compounds other than oxides and halides in our tests, it missed measured formation enthalpies by 0.06 eV per atom and volumes by 1.6% on average. Its competing phases and elements may have used any of our builds. Put on one zero, their energies agreed within 0.13 meV per atom in nine of ten, but about one magnetic run in fifty ended in another state."}, "notes": ["A learned potential took the relaxation's first steps, and DFT finished it. No distortion of lower symmetry was looked for, except any that an order of spins or orbitals brings, so the crystal may be unstable against one.", "The hull is built from a list of measured and predicted phases of these elements, in the same method. Most of those were relaxed by a learned potential and then loosely by DFT, which in a few left the potential's cell as it was.", "In our tests the cohesive energies of 22 transition metals missed by 0.4 eV per atom on average, and a compound carries its elements' errors in proportion.", "A label such as S1 counts that element's sites, in the structure's order.", "Our list of phases has no other structure of this formula, so none was compared."], "caution": "Some of these results are doubtful; see the notes after them.", "values": {"formation_energy_eV_per_atom": -1.696, "energy_above_hull_meV_per_atom": 102, "cohesive_energy_eV_per_atom": 4.66, "band_gap_eV": 0.46, "gap_is_direct": true, "least_direct_gap_eV": 0.46, "density_g_per_cm3": 3.07, "volume_Å3_per_atom": 21.88, "magnetic_order": "none", "dimensions_of_bonding": 3, "is_polar": false, "nearest_neighbours_Å": {"Ga–S": 2.28, "Sc–S": 2.57, "Ca–S": 2.73}, "neighbours": {"Ca": "6 S (4 at 2.73 and 2 at 2.76 Å) [CaS₆ octahedron, angles 86 to 94°]", "Sc": "6 S (2 at 2.57 and 4 at 2.64 Å) [ScS₆ octahedron, angles 87 to 93°]", "Ga": "4 S (2 at 2.28 and 2 at 2.36 Å) [GaS₄ tetrahedron]", "S1": "1 Ga at 2.28 Å, 1 Sc at 2.57 Å and 2 Ca at 2.73 Å", "S2": "1 Ga at 2.36 Å, 2 Sc at 2.64 Å and 1 Ca at 2.76 Å"}, "shortest_distances_of_other_pairs_Å": {"Ca–Ca": 3.73, "Ca–Sc": 3.79, "Sc–Sc": 3.83}, "lowest_mixture_of_other_formulas": [{"formula": "CaGa2S4", "space_group": "Fddd", "share_of_atoms": 0.5, "formation_energy_eV_per_atom": -1.319, "structure_is_from": "the Materials Project"}, {"formula": "CaSc2S4", "space_group": "Pnma", "share_of_atoms": 0.5, "formation_energy_eV_per_atom": -2.277, "structure_is_from": "the Materials Project"}], "energy_above_that_mixture_meV_per_atom": 102}, "structure": {"cell": {"a": 7.451, "b": 7.67, "c": 10.722}, "sites": [["Ca", "4c", 0.25, 0.25, 0.25], ["Sc", "4a", 0, 0, 0], ["Ga", "4e", 0, 0.25, 0.6361], ["S", "8h", 0, 0.0093, 0.7601], ["S", "8i", 0.2426, 0.25, 0.9926]], "relaxed_in": "r²SCAN", "before_relaxation": {"source": "a calculated one from the Alexandria database", "space_group": "Imma", "cell": {"a": 7.5, "b": 7.71, "c": 10.782}, "sites": [["Ca", "4c", 0.25, 0.25, 0.25], ["Sc", "4a", 0, 0, 0], ["Ga", "4e", 0, 0.25, 0.6362], ["S", "8h", 0, 0.0085, 0.7609], ["S", "8i", 0.2411, 0.25, 0.9927]]}}, "notes_on_the_results": {"notes": ["With a gap as narrow as this crystal's, r²SCAN can put the wrong valley lowest, as it does in Ge.", "Through its 6 S, Ca shares edges with 2 Ca and 4 Sc, and corners with 6 Ga. Through its 6 S, Sc shares edges with 4 Ca and 2 Sc, and corners with 6 Ga. Through its 4 S, Ga shares corners with 6 Ca and 6 Sc.", "The formation energy is relative to fcc Ca, hcp Sc (ferromagnetic in r²SCAN, unlike the real metal; the moments lower that metal by about 40 meV per Sc atom), α-Ga and orthorhombic S₈.", "No moments survive from a start with parallel spins.", "The band gap is direct, at Γ.", "In r²SCAN, a gap as narrow as this crystal's is often half the real one, or less."]}, "run_times": {"relaxation_and_ground_state": ["The learned potential PET-MAD, first guess at the structure, which DFT may not use (14 atoms): 11 s on 4 vCPUs (AMD EPYC).", "r²SCAN single point, 3 runs (14 atoms): from 13 s (3×3×3 k-mesh, spin-polarised) to 17 s (5×5×5 k-mesh) on 4 vCPUs (AMD EPYC), summing to 45 s.", "r²SCAN relaxation (14 atoms, 72 k-points, 4 steps): 10 s on 16 vCPUs (AMD EPYC).", "r²SCAN single point with band energies (14 atoms, 72 k-points, bands at 92 k-points): 11 s on 16 vCPUs (AMD EPYC).", "r²SCAN single point with band energies (14 atoms, 72 k-points, bands at 4 k-points): 13 s on 4 vCPUs (AMD EPYC).", "Together these used 10 vCPU-minutes."]}}